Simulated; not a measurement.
{"formula": "Cu3O3F", "space_group": "P-1", "property": "effective masses", "method": {"name": "r²SCAN without spin–orbit coupling or phonons, as the bare bands' conductivity masses, averaged over each edge's carriers at 300 K", "program": "The DFT code and BoltzTraP2 26.3.1", "known_error": "We have no test on magnets, whose masses depend strongly on the functional."}, "notes": ["A carrier's mass is the harmonic mean over directions.", "The distance to the next band is the least at one k-point, among the states within 0.1 eV of the edge.", "The moments are held in their order, which a real crystal may have lost at 300 K. Another order, even of nearly the same energy, can halve or double a heavy mass.", "The remaining notes are on the crystal's structure and ground state.", "A non-collinear magnetic order, of which none was calculated, may be lower.", "r²SCAN can choose the wrong magnetic order, or give one to a crystal that really has none."], "caution": "Some of these results are doubtful; see the notes after them.", "values": {"electron_mass_mₑ": 1.9, "electron_masses_by_direction_mₑ": {"at 25° from [1−10]": 1.3, "at 16° from [10−1]": 2.2, "at 7° from [110]": 2.9}, "electron_density_of_states_mass_mₑ": 2.9, "effective_density_of_conduction_states_at_300_K_per_cm3": 1.2e+20, "distance_to_the_next_conduction_band_of_its_spin_eV": 0.03, "hole_mass_mₑ": 2.4, "hole_masses_by_direction_mₑ": {"at 20° from [1−11]": 1.3, "at 8° from [1−1−1]": 3.7, "at 19° from [11−1]": 5.2}, "hole_density_of_states_mass_mₑ": 4.0, "effective_density_of_valence_states_at_300_K_per_cm3": 2e+20, "distance_to_the_next_valence_band_of_its_spin_eV": 0.04}, "structure": {"cell": {"a": 5.218, "b": 5.339, "c": 5.957, "alpha": 65.58, "beta": 76, "gamma": 87.61}, "sites": [["Cu", "2i", 0.0577, 0.2408, 0.0027], ["Cu", "2i", 0.1381, 0.7401, 0.4805], ["Cu", "2i", 0.4358, 0.3416, 0.2694], ["O", "2i", 0.1115, 0.5561, 0.2702], ["O", "2i", 0.2759, 0.068, 0.2206], ["O", "2i", 0.2347, 0.8299, 0.7179], ["F", "2i", 0.3808, 0.3499, 0.7297]], "relaxed_in": "r²SCAN", "starting_structure": "a calculated one from the Alexandria database"}, "ground_state": {"method": "r²SCAN", "program": "dft", "energy_above_hull_meV_per_atom": 108, "magnetic_order": "antiferromagnetic"}, "notes_on_the_results": {"notes": ["The gap of these bands, 0.16 eV, is well under HSE06's, 1.38, but HSE06 can overstate the gaps of such compounds, so either may be the nearer.", "The real crystal may be a metal, without these band edges.", "The magnetic cell is twice as large as the crystal's primitive cell. That folds the bands, so the next band can be the same one, brought from another wavevector.", "The remaining notes are on the crystal's structure and ground state.", "Without a U, the gap in r²SCAN of a compound with moments on an open d shell can be several times too narrow."]}, "run_times": {"this_property": ["r²SCAN single point with band energies, 8 runs (28 atoms, 384 k-points, spin-polarised): from 66 s (bands at 2 k-points) to 2.5 min (bands at 160 k-points) on 16 vCPUs (AMD EPYC), summing to 16 min.", "BoltzTraP2, band interpolation and Boltzmann transport (28 atoms, 16 bands, 607 irreducible k-points): 19 s on 4 vCPUs (AMD EPYC).", "Together these used 4.3 vCPU-hours."]}}